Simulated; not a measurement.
{"formula": "TiNb2Sn", "space_group": "P4/mmm", "property": "electric field gradients and quadrupole couplings", "method": {"name": "r²SCAN", "program": "dft", "known_error": "In our tests on 74 crystals, 83 quadrupole couplings of various elements lay typically 10% from the measured ones, and within 25% four times in five, though small ones can be far off."}, "notes": ["The gradients are for atoms at rest. Vzz is the tensor's principal value of largest size. A coupling is the size of eQVzz/h, for the isotope's tabulated quadrupole moment Q (Stone, IAEA, INDC(NDS)-0833, 2021).", "Spin–orbit coupling is left out, which can move the gradients at and beside Sn. In our tests it moved some heavy elements' by next to nothing, and Bi's in Bi₂Se₃ by over half."], "caution": "Some of these results are doubtful; see the notes after them.", "structure": {"cell": {"a": 4.009, "c": 4.559}, "sites": [["Ti", "1a", 0, 0, 0], ["Nb", "2e", 0, 0.5, 0.5], ["Sn", "1c", 0.5, 0.5, 0]], "relaxed_in": "r²SCAN", "starting_structure": "a calculated one from the Alexandria database"}, "values": {"sites": {"Ti": {"Vzz_1e21_V_per_m2": -6.36, "asymmetry": 0.0, "isotope": "49Ti", "quadrupole_coupling_size_MHz": 38.0, "highest_NQR_line_MHz": 8.13}, "Nb": {"Vzz_1e21_V_per_m2": -5.17, "asymmetry": 0.89, "Vzz_axis": "at right angles to c", "isotope": "93Nb", "quadrupole_coupling_size_MHz": 40.0, "highest_NQR_line_MHz": 6.22}, "Sn": {"Vzz_1e21_V_per_m2": -0.35, "asymmetry": 0.0}}}, "ground_state": {"method": "r²SCAN", "program": "dft", "energy_above_hull_meV_per_atom": 48, "magnetic_order": "none"}, "notes_on_the_results": {"notes": ["By Löwdin's projections, Nb's d orbitals hold 4.45 electrons, and dxy + dx²−y² − (dxz + dyz)/2 − dz² is −0.13, with z along the axis of Vzz. These counts move charge from anions to cations, so they compare only between sites with like neighbours, and to about 0.03 electron. A positive imbalance makes Vzz more positive, but uneven p orbitals, which aren't counted, often outweigh it.", "At Ti and Sn, a coarser mesh of k-points may change the gradient by up to a quarter, or by 0.04 × 10²¹ V/m² where it is small.", "Where the asymmetry is near 1, Vzz's sign and axis say little.", "The remaining notes are on the crystal's structure and ground state.", "Another structure of this formula, one from OQMD in space group Ama2, lies 10 meV per atom below the crystal."]}, "run_times": {"this_property": ["r²SCAN single point with electric field gradients (4 atoms, 13,328 k-points): 23 s on 16 vCPUs (Intel Xeon).", "r²SCAN single point with electric field gradients (4 atoms, 5,200 k-points): 53 s on 4 vCPUs (Intel Xeon).", "r²SCAN single point (4 atoms, 2,880 k-points): 22 s on 4 vCPUs (Intel Xeon).", "Together these used 11 vCPU-minutes."]}}